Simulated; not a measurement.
{"material": "I4₁/amd Sn(100) on Fm-3m LuS(100)", "family": "joints between two conductors", "design": {"substrate": "LuS", "film": "Sn", "fit": 1}, "method": "One abrupt interface between two stoichiometric slabs in vacuum, at 0 K, with the film strained to the substrate. Indices are on the axes of each space group's standard setting. Each crystal was relaxed beforehand in r²SCAN+rVV10 in VASP. The learned potential PET-MAD ranked its faces and endings, and with D3 chose the arrangement, and but for magnetic metals and some other magnets set the film's thinning and inner displacements and each slab's far face, which DFT holds as they are. r²SCAN+rVV10 in our DFT code (PAW, 480 eV, dipole correction) relaxed up to 6 Å on each side of the interface, and the same atoms of each slab alone, for up to three pairs of endings. The values are those of the pair with the highest work of separation less the cost of its two cuts, which is the potential's less what the bare slabs gain in DFT.", "check_against_measurements": {"summary": "The works were compared with published values for 30 pairs. The 6 pairs of solid elements, whose values rest on estimated surface energies, were 0.27 J/m² off (root mean square), but the 24 of a metal on a carbide, nitride or boride, mostly measured as liquid drops and then raised by 28% (the median by which the solid metals' calculated surface energies exceed their liquids' measured surface tensions), were 1.3 J/m² too high on average, and their differences hardly beat predicting none (1.15 against 1.26 J/m²). The work functions of 41 faces, nearly all of elements, were 0.31 eV off, and 0.11 eV too low on average. Works between other compounds, and the distance, are unchecked. About a fifth of the library was added after this comparison: most of its magnets, ordered alloys and semimetals, every crystal of over 24 atoms, and those with Pr, Nd or a noble gas.", "properties": {"work of separation": {"bar": "missed, with an error in a change of 1.18 J/m², against a bar of 0.45 and 1.44 for predicting no change", "least_change_taken_as_resolved": "1.45 J/m²"}, "contact potential": {"bar": "missed, with an error in a change of 0.41 eV, against a bar of 0.30 and 0.82 for predicting no change", "least_change_taken_as_resolved": "0.45 eV"}}}, "known_limit": "Where our DFT code holds a lanthanide's 4f shell in the core, it uses pslibrary's PAW files with an added f projector. That projector was set by agreement with VASP, so a repeat in VASP isn't wholly independent.", "warnings": ["The 4f electrons of Lu are held in the core, as for a trivalent atom, by pslibrary's PAW files with an added f projector that was set by agreement with VASP.", "Nothing tests how far the two crystals would react in time, or whether this interface could be grown. Other faces, endings or oxygen contents can give very different values."], "substrate": {"formula": "LuS", "space_group": "Fm-3m", "lattice_lengths_A": [5.339, 5.339, 5.339], "face": "(100)", "cells_in_the_ending": 1, "outer_planes_before_relaxing": "LuS, LuS at 2.7 Å", "on_the_relaxed_bare_face": "each element's outermost atom lies at a depth of 0.0 Å for S and 0.4 Å for Lu", "bare_work_function_eV": 2.48}, "film": {"formula": "Sn", "space_group": "I4_1/amd", "lattice_lengths_A": [5.836, 5.836, 3.185], "face": "(100)", "cells_in_the_ending": 1, "outer_planes_before_relaxing": "Sn₂, Sn₂ at 2.9 Å", "note": "The lattice lengths are the unstrained crystal's, and the bare levels the strained film's.", "bare_work_function_eV": 4.07}, "fit": "7 cells of Sn(100) on 9 of LuS(100), with [013] along [011], in 128.3 Å² and 146 atoms; the film is strained by +1.8% and −3.1% in the plane and +0.8% along its normal", "values": {"work_of_separation_J_per_m2": 1.39, "shortest_distance_across_A": 3.01, "contact_potential_eV": 1.59}, "standard_errors": {}, "definitions": {"work_of_separation_J_per_m2": "The energy to part the interface into two relaxed slabs, with the film still strained.", "shortest_distance_across_A": "The shortest distance between an atom of the substrate and one of the film.", "contact_potential_eV": "The film's work function less the substrate's, on the bare faces that join."}, "search": ["the learned potential PET-MAD, with D3's dispersion, relaxed 32 placings, and has a work of separation of 1.34 J/m² for this one", "LuS ends, before relaxing and in one cell of its face, in LuS, LuS at 2.7 Å", "Sn ends, before relaxing and in one cell of its face, in Sn₂, Sn₂ at 2.9 Å"], "other_endings": [], "bonding": "shortest distance across 3.01 Å (Sn–Lu, the film's atom first); contacts within 1.17 times their covalent radii and 0.7 Å of both atoms' shortest: Sn–Lu 17.1 per nm² at 3.01–3.61 Å", "structure": {"cell_A": [[-11.327, 0.0, 0.0], [-3.776, -11.327, 0.0], [0.0, 0.0, 35.84]], "symbols": "Lu S Lu S Lu S Lu S Lu S Lu S Lu S Lu S Lu S Lu S Lu S Lu S Lu S Lu S Lu S Lu S Lu S Lu S Lu S Lu S Lu S Lu S Lu S Lu S Lu S Lu S Lu S Lu S Lu S Lu S Lu S Lu S Lu S Lu S Lu S Lu S Lu S Lu S Lu S Lu S Lu S Lu S Lu S Lu S Lu S Sn Sn Sn Sn Sn Sn Sn Sn Sn Sn Sn Sn Sn Sn Sn Sn Sn Sn Sn Sn Sn Sn Sn Sn Sn Sn Sn Sn Sn Sn Sn Sn Sn Sn Sn Sn Sn Sn Sn Sn Sn Sn Sn Sn Sn Sn Sn Sn Sn Sn Sn Sn Sn Sn Sn Sn", "substrate_atoms": 90, "positions_from_the_learned_potential_A": [[-11.32, -7.55, 6.84], [-9.44, -5.66, 6.52], [-9.44, -5.66, 9.34], [-11.33, -7.55, 9.41], [-11.33, -7.55, 12.04], [-9.44, -5.66, 12.04], [-9.44, -5.68, 14.68], [-11.33, -7.55, 14.81], [-11.34, -7.58, 17.9], [-9.42, -5.73, 17.3], [-11.32, -3.78, 6.84], [-9.44, -1.89, 6.52], [-9.44, -1.89, 9.34], [-11.33, -3.77, 9.41], [-11.33, -3.78, 12.04], [-9.44, -1.89, 12.04], [-9.44, -1.89, 14.67], [-11.32, -3.78, 14.81], [-11.29, -3.86, 17.72], [-9.43, -1.92, 17.31], [-7.55, -7.55, 6.84], [-5.66, -5.66, 6.52], [-5.66, -5.66, 9.34], [-7.55, -7.55, 9.41], [-7.55, -7.55, 12.04], [-5.66, -5.66, 12.04], [-5.67, -5.66, 14.68], [-7.55, -7.55, 14.8], [-7.55, -7.59, 17.94], [-5.69, -5.63, 17.31], [-7.55, -3.78, 6.84], [-5.66, -1.89, 6.52], [-5.66, -1.89, 9.34], [-7.55, -3.77, 9.41], [-7.55, -3.78, 12.04], [-5.66, -1.89, 12.04], [-5.67, -1.88, 14.68], [-7.55, -3.78, 14.81], [-7.55, -3.77, 17.79], [-5.69, -1.83, 17.3], [-7.55, -0.0, 6.84], [-9.44, -9.44, 6.52], [-9.44, -9.44, 9.34], [-11.33, -11.33, 9.41], [-7.55, 0.0, 12.04], [-9.44, -9.44, 12.04], [-9.44, -9.44, 14.7], [-11.33, -11.32, 14.8], [-11.33, -11.3, 17.93], [-9.44, -9.44, 17.32], [-3.77, -7.55, 6.84], [-13.21, -5.66, 6.52], [-13.21, -5.66, 9.34], [-3.78, -7.55, 9.41], [-3.78, -7.55, 12.04], [-13.21, -5.66, 12.04], [-1.89, -5.66, 14.68], [-3.78, -7.55, 14.77], [-3.81, -7.51, 17.54], [-1.92, -5.65, 17.3], [-3.77, -3.78, 6.84], [-1.89, -1.89, 6.52], [-1.89, -1.89, 9.34], [-3.78, -3.77, 9.41], [-3.78, -3.78, 12.04], [-1.89, -1.89, 12.04], [-1.89, -1.89, 14.67], [-3.79, -3.76, 14.81], [-3.83, -3.7, 17.76], [-1.87, -1.91, 17.3], [-3.77, -0.0, 6.84], [-5.66, -9.44, 6.52], [-5.66, -9.44, 9.34], [-7.55, -11.33, 9.41], [-3.78, 0.0, 12.04], [-5.66, -9.44, 12.04], [-5.67, -9.44, 14.68], [-7.55, -11.32, 14.81], [-7.55, -11.31, 17.9], [-5.65, -9.43, 17.31], [-11.32, -0.0, 6.84], [-13.21, -9.44, 6.52], [-13.21, -9.44, 9.34], [-3.78, -11.33, 9.41], [-11.33, 0.0, 12.04], [-13.21, -9.44, 12.04], [-13.22, -9.44, 14.68], [-11.33, -0.0, 14.77], [-11.31, -0.04, 17.53], [-13.24, -9.45, 17.31], [-6.27, -9.63, 29.31], [-6.61, -6.08, 29.32], [-5.97, -6.41, 26.41], [-6.91, -9.28, 26.4], [-6.38, -9.66, 23.42], [-6.62, -6.16, 23.46], [-6.17, -6.45, 20.55], [-6.94, -9.53, 20.51], [-5.73, -3.16, 29.31], [-9.84, -10.94, 29.32], [-9.2, -11.27, 26.41], [-6.37, -2.81, 26.4], [-5.82, -3.22, 23.44], [-9.76, -10.95, 23.44], [-9.47, -11.32, 20.53], [-6.1, -3.09, 20.49], [-14.9, -11.25, 29.31], [-3.91, -7.7, 29.32], [-3.27, -8.03, 26.41], [-4.22, -10.9, 26.4], [-14.92, -11.17, 23.39], [-3.89, -7.75, 23.4], [-3.29, -8.0, 20.5], [-4.21, -10.93, 20.5], [-3.03, -4.78, 29.31], [-3.37, -1.23, 29.32], [-2.73, -1.56, 26.41], [-3.68, -4.43, 26.4], [-3.08, -4.77, 23.46], [-3.37, -1.33, 23.41], [-3.1, -1.68, 20.48], [-3.48, -4.84, 20.56], [-8.96, -8.01, 29.31], [-9.3, -4.46, 29.32], [-8.67, -4.8, 26.41], [-9.61, -7.66, 26.4], [-9.05, -7.97, 23.44], [-9.22, -4.38, 23.45], [-8.93, -4.53, 20.51], [-9.38, -7.61, 20.54], [-8.42, -1.54, 29.31], [-12.54, -9.32, 29.32], [-11.9, -9.65, 26.41], [-9.07, -1.19, 26.4], [-8.42, -1.44, 23.45], [-12.44, -9.26, 23.42], [-11.89, -9.39, 20.51], [-8.86, -1.17, 20.55], [-11.66, -6.4, 29.31], [-12.0, -2.85, 29.32], [-11.36, -3.18, 26.41], [-12.31, -6.04, 26.4], [-11.67, -6.26, 23.41], [-11.96, -2.83, 23.46], [-11.56, -2.77, 20.55], [-11.94, -5.9, 20.48]], "relaxed_positions_A": [[-11.32, -7.55, 6.84], [-9.44, -5.66, 6.52], [-9.44, -5.66, 9.34], [-11.33, -7.55, 9.41], [-11.33, -7.55, 12.04], [-9.44, -5.66, 12.04], [-9.43, -5.67, 14.69], [-11.33, -7.55, 14.78], [-11.34, -7.59, 18.07], [-9.4, -5.75, 17.31], [-11.32, -3.78, 6.84], [-9.44, -1.89, 6.52], [-9.44, -1.89, 9.34], [-11.33, -3.77, 9.41], [-11.33, -3.78, 12.04], [-9.44, -1.89, 12.04], [-9.44, -1.88, 14.69], [-11.32, -3.78, 14.81], [-11.27, -3.87, 17.86], [-9.42, -1.91, 17.33], [-7.55, -7.55, 6.84], [-5.66, -5.66, 6.52], [-5.66, -5.66, 9.34], [-7.55, -7.55, 9.41], [-7.55, -7.55, 12.04], [-5.66, -5.66, 12.04], [-5.66, -5.67, 14.69], [-7.55, -7.56, 14.76], [-7.55, -7.59, 18.14], [-5.68, -5.64, 17.34], [-7.55, -3.78, 6.84], [-5.66, -1.89, 6.52], [-5.66, -1.89, 9.34], [-7.55, -3.77, 9.41], [-7.55, -3.78, 12.04], [-5.66, -1.89, 12.04], [-5.67, -1.89, 14.69], [-7.55, -3.78, 14.8], [-7.55, -3.77, 17.94], [-5.69, -1.81, 17.31], [-7.55, -0.0, 6.84], [-9.44, -9.44, 6.52], [-9.44, -9.44, 9.34], [-11.33, -11.33, 9.41], [-7.55, 0.0, 12.04], [-9.44, -9.44, 12.04], [-9.44, -9.44, 14.71], [-11.33, -11.32, 14.77], [-11.32, -11.29, 18.13], [-9.43, -9.44, 17.36], [-3.77, -7.55, 6.84], [-13.21, -5.66, 6.52], [-13.21, -5.66, 9.34], [-3.78, -7.55, 9.41], [-3.78, -7.55, 12.04], [-13.21, -5.66, 12.04], [-1.89, -5.66, 14.69], [-3.78, -7.55, 14.75], [-3.78, -7.54, 17.45], [-1.9, -5.65, 17.32], [-3.77, -3.78, 6.84], [-1.89, -1.89, 6.52], [-1.89, -1.89, 9.34], [-3.78, -3.77, 9.41], [-3.78, -3.78, 12.04], [-1.89, -1.89, 12.04], [-1.88, -1.89, 14.69], [-3.78, -3.77, 14.8], [-3.83, -3.68, 17.9], [-1.87, -1.91, 17.32], [-3.77, -0.0, 6.84], [-5.66, -9.44, 6.52], [-5.66, -9.44, 9.34], [-7.55, -11.33, 9.41], [-3.78, 0.0, 12.04], [-5.66, -9.44, 12.04], [-5.64, -9.44, 14.68], [-7.55, -11.33, 14.78], [-7.54, -11.3, 18.07], [-5.69, -9.42, 17.31], [-11.32, -0.0, 6.84], [-13.21, -9.44, 6.52], [-13.21, -9.44, 9.34], [-3.78, -11.33, 9.41], [-11.33, 0.0, 12.04], [-13.21, -9.44, 12.04], [-13.23, -9.44, 14.68], [-11.33, -0.01, 14.74], [-11.32, -0.01, 17.43], [-13.19, -9.46, 17.31], [-6.27, -9.62, 29.28], [-6.61, -6.08, 29.29], [-5.98, -6.41, 26.37], [-6.92, -9.27, 26.37], [-6.33, -9.7, 23.42], [-6.67, -6.1, 23.47], [-6.2, -6.39, 20.64], [-6.91, -9.52, 20.58], [-5.73, -3.15, 29.28], [-9.85, -10.93, 29.29], [-9.21, -11.26, 26.37], [-6.38, -2.8, 26.37], [-5.77, -3.24, 23.43], [-9.84, -10.9, 23.45], [-9.44, -11.3, 20.63], [-6.08, -3.09, 20.55], [-14.9, -11.24, 29.28], [-3.92, -7.69, 29.29], [-3.28, -8.03, 26.37], [-4.22, -10.89, 26.37], [-14.89, -11.21, 23.31], [-3.93, -7.71, 23.32], [-3.32, -8.0, 20.43], [-4.18, -10.92, 20.43], [-3.04, -4.77, 29.28], [-3.38, -1.22, 29.29], [-2.74, -1.55, 26.37], [-3.68, -4.42, 26.37], [-3.03, -4.8, 23.47], [-3.42, -1.27, 23.41], [-3.13, -1.74, 20.54], [-3.46, -4.88, 20.63], [-8.97, -8.01, 29.28], [-9.31, -4.46, 29.29], [-8.67, -4.79, 26.37], [-9.62, -7.66, 26.37], [-8.98, -8.02, 23.45], [-9.28, -4.36, 23.43], [-8.97, -4.52, 20.55], [-9.41, -7.62, 20.63], [-8.43, -1.53, 29.28], [-12.55, -9.31, 29.29], [-11.91, -9.64, 26.37], [-9.08, -1.18, 26.37], [-8.39, -1.5, 23.47], [-12.5, -9.22, 23.42], [-11.94, -9.4, 20.59], [-8.84, -1.23, 20.63], [-11.67, -6.39, 29.28], [-12.01, -2.84, 29.29], [-11.37, -3.17, 26.37], [-12.31, -6.04, 26.37], [-11.63, -6.32, 23.4], [-12.02, -2.79, 23.46], [-11.59, -2.71, 20.62], [-11.93, -5.84, 20.54]], "largest_force_eV_per_A": 0.055}, "run_times": ["structure search with the learned potential PET-MAD and D3 (146 atoms): 135 s on 16 vCPUs (AMD EPYC).", "r²SCAN+rVV10 relaxation of a slab in our DFT code, 2 runs (90 to 146 atoms): 270 to 1,757 s each on 16 vCPUs (AMD EPYC).", "r²SCAN+rVV10 single point of a slab in our DFT code (146 atoms): 327 s on 60 vCPUs (AMD EPYC).", "r²SCAN+rVV10 single point of a slab in our DFT code (90 atoms): 295 s on 16 vCPUs (AMD EPYC).", "r²SCAN+rVV10 relaxation of a slab in our DFT code (56 atoms): 108 s on 16 vCPUs (AMD EPYC).", "r²SCAN+rVV10 single point of a slab in our DFT code (56 atoms): 93 s on 16 vCPUs (AMD EPYC)."]}